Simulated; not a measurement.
{"property": "formation energy and charge levels of a defect in a 2D semiconductor or insulator", "host": "monolayer WS₂ (2H) under 2% biaxial tension", "formula": "WS2", "defect": "Ta on a site of W", "symbol": "Ta_W", "series": ["Atoms on a site of W, in monolayer WS₂ under 2% biaxial tension, with what is put in changing", "Ta_W in monolayer WS₂, with the biaxial strain changing"], "method": "Plane-wave PAW DFT in our DFT code, on a free-standing monolayer that repeats only in its plane, with no symmetry and no vibrations. r²SCAN+rVV10 made 54 rough relaxations in a cell of 48 sites at one k-point, from different sites, remade bonds, random moves and net spins, and from the lowest neutral shapes among 120 relaxations in the learned potential PET-MAD and in another. r²SCAN+rVV10 relaxed the lowest few at each charge in the main cell of 108 sites at Γ, and HSE06, which has no dispersion here, relaxed the lowest few of those, and each charge's shape at the next. r²SCAN+rVV10 also tried HSE06's lowest. rev-vdW-DF2 relaxed only r²SCAN+rVV10's lowest, or failing that HSE06's. Each of these three functionals has its own lattice, which is strained and held. Forces were brought under 0.025 eV/Å. The charges from −2 to +2 were tried. The screened hybrid is a single point on HSE06's structure. It is r²SCAN with a share of exact exchange that follows the sheet's calculated screening, from 6% at short range to 100% at long range. Spin–orbit coupling is only in the values that name it, which are single points with any moment along the normal. Each listed charge's lowest state in the main cell was tested by our DFT code's search for lower electronic states. A charged cell is corrected to a lone defect by our own form of the dielectric-slab correction (after Komsa and others, Phys. Rev. X 4, 031044), with r²SCAN+rVV10's static polarisabilities and the far atoms' potentials.", "lab_check_and_known_error": "This kind missed its lab check for levels, sites and ionisation energies, and passed it for the type of doping. The levels were measured by tunnelling in Mo and W dichalcogenides on substrates, while these sheets are free, and are themselves uncertain by 0.1 to 0.35 eV. With spin–orbit shifts added, HSE06's one-electron levels missed 21 measured depths by 0.30 eV on average (14% of the gap, against a mark of 10%), mostly by being shallower, and ordered 87% of clearly different pairs rightly. Its charge transition levels missed 12 by 0.29 eV (15%), the screened hybrid's by 0.27 (14%), and both ordered only 55% rightly. HSE06 had the measured type of doping in 24 of 26 cases, and the site, shape or spin in 10 of 14, some of them measured on thicker crystals, and two hosts' ionisation energies missed by 3% on average. Before doubtful measurements were set aside those were 25 of 29, 10 of 15 and, for three hosts, 6%. No formation energy was checked against a measurement. In r²SCAN+rVV10, and mostly in Mo and W dichalcogenides, a cell about twice as large moved formation energies and levels by 0.02 eV on average (under 1% of the mean energy or gap), though a shallow carrier's can move by 0.2. In that functional VASP repeated 49 formation energies to 0.02 eV on average (0.7% of their mean size), and 99 levels to under 0.01 eV (0.3% of the gap). In 59 cases from across this kind, a search with three times the starts found an HSE06 state that was over 0.1 eV lower (4% of a typical gap) at 10 of 195 charges, by up to 0.85 eV, though at none in a Mo or W dichalcogenide.", "definitions": "A defect counts as named while its guests stay near their sites and no other atom leaves its own by most of a bond. Other defects of the same atoms, such as swaps, weren't searched in full. Charge transition levels are thermodynamic, between the lowest shapes and spins found at each charge, and include the weakly screened energy of charging a sheet in vacuum. Of the band gaps, only the screened hybrid's and G₀W₀'s have that energy too, so a level just beyond another method's edge (a negative depth) can be inside a free sheet's gap. The screened hybrid's depths can be a few tenths of an eV too large, as its gap is mostly wider than G₀W₀'s and lacks spin–orbit coupling. A substrate or a dielectric would narrow the gap, and make donors and acceptors shallower. A carrier spreads over the cell if its mean weight on the outer half of the atoms is over 60% of that on all. A charge that is only such a carrier isn't counted, and a method that doesn't hold a charge has no value for its levels. A defect that is positive at mid-gap acts as a donor, and one that is negative as an acceptor, while a neutral one may still be a deep trap. There two charges are given where a level lies within 0.1 eV, and a neutral defect's spread carrier counts as given up. The screening length is 2π times the in-plane polarisability. One-electron levels are Kohn–Sham eigenvalues above that method's valence band, aligned by the far atoms with no charge correction. They're among the ten bands on either side of the last filled one, less those that spread over the cell. Without spin or spin–orbit coupling each holds two electrons. HSE06's solid reservoirs have r²SCAN+rVV10's cells, which are scaled to its own minimum unless they hold layers, chains or molecules. In a limit that is rich in one of the host's elements, the monolayer sets the other's, and no further compound is considered. A method in which the monolayer is unstable against its elements has no such limits. Heights count from the bent sheet, and nearest atoms are in Å from the defect's middle, with z along the normal. Moments are Hirshfeld's. A small v is a vacancy.", "notes": ["At the charge +2, r²SCAN+rVV10 didn't hold a further hole at the defect.", "At the charge -2, r²SCAN+rVV10 didn't hold a further electron at the defect.", "In the screened hybrid the charge +1 is stable over less than 0.15 eV, which is within the method's error."], "host_values": {"lattice_constants_Å": {"HSE06": [3.222], "r²SCAN+rVV10": [3.233], "rev-vdW-DF2": [3.237]}, "bonds_in_HSE06_Å": {"W–S": [2.41]}, "band_gap_eV": {"HSE06": 1.87, "screened hybrid": 2.42, "r²SCAN+rVV10": 1.47, "rev-vdW-DF2": 1.45, "r²SCAN+rVV10 with spin–orbit coupling": 1.43}, "valence_band_from_the_vacuum_eV": {"HSE06": -6.02, "screened hybrid": -6.32, "r²SCAN+rVV10": -5.82, "rev-vdW-DF2": -5.87, "r²SCAN+rVV10 with spin–orbit coupling": -5.79}, "static_screening_length_in_r²SCAN+rVV10_Å": 39.2, "formation_energy_eV_per_formula_unit": {"HSE06": -2.7, "r²SCAN+rVV10": -2.51, "rev-vdW-DF2": -2.45}}, "formation_energy_when_neutral_eV": {"from bcc Ta and bcc W": {"HSE06": -0.83, "r²SCAN+rVV10": -0.91, "rev-vdW-DF2": -0.71}, "on the two limits": "They are lower bounds, since a guest's own compounds with the host's elements may form first, which can raise them by several eV.", "W-rich, with Ta from bcc Ta": {"HSE06": -0.83, "r²SCAN+rVV10": -0.91, "rev-vdW-DF2": -0.71}, "S-rich, with Ta from bcc Ta": {"HSE06": -3.53, "r²SCAN+rVV10": -3.42, "rev-vdW-DF2": -3.16}}, "charge_with_the_Fermi_level_at_mid_gap": {"HSE06": "-1", "screened hybrid": "-1", "r²SCAN+rVV10": "-1", "rev-vdW-DF2": "-1"}, "charges_stable_within_the_gap": {"HSE06": [0, -1], "screened hybrid": [1, 0, -1]}, "charge_transition_levels": [{"transition": "(+1/0)", "from_the_vacuum_eV": {"HSE06": -6.27, "screened hybrid": -6.26, "r²SCAN+rVV10": -6.09, "rev-vdW-DF2": -6.15, "r²SCAN+rVV10 with spin–orbit coupling": -6.07}, "above_the_valence_band_eV": {"HSE06": -0.25, "screened hybrid": 0.06, "r²SCAN+rVV10": -0.28, "rev-vdW-DF2": -0.28, "r²SCAN+rVV10 with spin–orbit coupling": -0.28}, "below_the_conduction_band_eV": {"HSE06": 2.12, "screened hybrid": 2.36, "r²SCAN+rVV10": 1.75, "rev-vdW-DF2": 1.73, "r²SCAN+rVV10 with spin–orbit coupling": 1.71}}, {"transition": "(0/-1)", "from_the_vacuum_eV": {"HSE06": -5.42, "screened hybrid": -5.41, "r²SCAN+rVV10": -5.3, "rev-vdW-DF2": -5.36, "r²SCAN+rVV10 with spin–orbit coupling": -5.29}, "above_the_valence_band_eV": {"HSE06": 0.6, "screened hybrid": 0.91, "r²SCAN+rVV10": 0.51, "rev-vdW-DF2": 0.5, "r²SCAN+rVV10 with spin–orbit coupling": 0.51}, "below_the_conduction_band_eV": {"HSE06": 1.27, "screened hybrid": 1.51, "r²SCAN+rVV10": 0.96, "rev-vdW-DF2": 0.95, "r²SCAN+rVV10 with spin–orbit coupling": 0.92}}], "agreement_of_the_methods": "HSE06, r²SCAN+rVV10 and rev-vdW-DF2 agree on the sign of the formation energy from the elements, and span 0.20 eV, or 22% of the largest. HSE06, screened hybrid, r²SCAN+rVV10 and rev-vdW-DF2 agree on its charge at mid-gap. From the vacuum, the 4 functionals' (+1/0) levels span 0.18 eV, or 10% of HSE06's gap. From the vacuum, the 4 functionals' (0/-1) levels span 0.12 eV, or 6% of HSE06's gap.", "states": [{"charge": 1, "method": "HSE06", "net_spin_μB": 0, "structure": "One Ta lies on a site of W, with 6 S at 2.45 Å and 6 W at 3.25 Å.", "Bader_charges_e": ["Ta +1.90"], "one_electron_levels_in_the_gap_eV": {"HSE06": ["0.22: empty, 53% on W, 41% on S, 6% on Ta"], "r²SCAN+rVV10 with spin–orbit coupling": ["0.11 (×2): empty"]}, "charge_correction_eV": 0.72, "nearest_atoms": ["Ta 0.00 0.00 0.00", "S 0.00 1.91 -1.53", "S -1.66 -0.96 -1.53", "S 1.66 -0.96 1.53", "S 1.66 -0.96 -1.53", "S -1.66 -0.96 1.53", "S 0.00 1.91 1.53", "W -1.62 2.82 0.00", "W 1.63 -2.81 0.00", "W 3.25 -0.01 0.00", "W 1.62 2.82 0.00", "W -1.63 -2.81 0.00", "W -3.25 -0.01 0.00"]}, {"charge": 0, "method": "HSE06", "net_spin_μB": 1, "structure": "One Ta lies on a site of W, with 6 S at 2.46 Å and 6 W at 3.25 Å.", "largest_moments_μB": ["Ta 0.12", "W 0.08", "W 0.08", "W 0.08", "W 0.08", "W 0.08", "W 0.08"], "Bader_charges_e": ["Ta +1.89"], "one_electron_levels_in_the_gap_eV": {"HSE06": ["0.34: down, empty, 50% on W, 40% on S, 10% on Ta"], "r²SCAN+rVV10 with spin–orbit coupling": ["0.15: empty"]}, "nearest_atoms": ["Ta 0.00 0.00 0.00", "S 0.00 1.91 1.54", "S 1.65 -0.96 1.54", "S 1.66 -0.96 -1.54", "S -1.66 -0.96 1.54", "S 0.00 1.91 -1.54", "S -1.66 -0.96 -1.54", "W 3.25 -0.01 0.00", "W 1.62 2.82 0.00", "W 1.63 -2.81 0.00", "W -1.63 -2.81 0.00", "W -1.62 2.82 0.00", "W -3.25 -0.01 0.00"]}, {"charge": -1, "method": "HSE06", "net_spin_μB": 0, "structure": "One Ta lies on a site of W, with 6 S at 2.45 Å and 6 W at 3.24 Å.", "Bader_charges_e": ["Ta +1.88"], "one_electron_levels_in_the_gap_eV": {"HSE06": ["0.14: filled, 52% on W, 41% on S, 7% on Ta"], "r²SCAN+rVV10 with spin–orbit coupling": ["0.13 (×2): filled"]}, "charge_correction_eV": 0.76, "nearest_atoms": ["Ta 0.00 0.00 0.00", "S 0.00 1.90 -1.55", "S 1.65 -0.95 -1.55", "S -1.65 -0.95 1.55", "S -1.64 -0.95 -1.55", "S 0.00 1.90 1.55", "S 1.65 -0.95 1.55", "W -1.62 2.81 0.00", "W 1.62 -2.81 0.00", "W 1.62 2.81 0.00", "W -3.24 0.00 0.00", "W -1.62 -2.81 0.00", "W 3.24 0.00 0.00"]}], "run_times": ["r²SCAN+rVV10 single point in our DFT code (48 atoms): 14 s on 4 vCPUs (AMD EPYC).", "r²SCAN+rVV10 rough relaxations of the search, up to eight in turn, in our DFT code, 14 runs (48 atoms): 41 to 865 s each on 4 vCPUs (AMD EPYC 9755).", "relaxations with a learned potential, and not DFT (48 atoms): 2 s on one shared H100.", "relaxations with the learned potential PET-MAD, and not DFT (48 atoms): 68 s on 16 vCPUs (Intel Xeon).", "r²SCAN+rVV10 single point in our DFT code, 5 runs (108 atoms): 24 to 87 s each on 16 vCPUs (AMD EPYC, AMD EPYC 9755, Intel Xeon 6975P-C).", "r²SCAN+rVV10 relaxation in our DFT code, 5 runs (108 atoms): 56 to 165 s each on 16 vCPUs (AMD EPYC 9755, Intel Xeon 6975P-C).", "HSE06 single point in our DFT code (108 atoms): 12 s on one H200.", "HSE06 relaxation in our DFT code, 3 runs (108 atoms): 12 to 18 s each on one H100.", "HSE06 search for a lower electronic state in our DFT code, 3 runs (108 atoms): 32 to 47 s each on one H100.", "r²SCAN+rVV10 search for a lower electronic state in our DFT code, 3 runs (108 atoms): 261 to 650 s each on 16 vCPUs (AMD EPYC 9755, Intel Xeon 6975P-C, Intel Xeon Platinum 8488C).", "screened hybrid single point in our DFT code (108 atoms): 218 s on 32 vCPUs (AMD EPYC).", "screened hybrid single point with a search for a lower electronic state in our DFT code, 3 runs (108 atoms): 37 to 80 s each on one H100.", "rev-vdW-DF2 single point in our DFT code (108 atoms): 20 s on 16 vCPUs (AMD EPYC).", "rev-vdW-DF2 relaxation with a search for a lower electronic state in our DFT code, 3 runs (108 atoms): 62 to 288 s each on 16 vCPUs (Intel Xeon 6975P-C, Intel Xeon Platinum 8488C).", "r²SCAN+rVV10 spin–orbit single point in our DFT code (108 atoms): 127 s on 32 vCPUs (Intel Xeon).", "r²SCAN+rVV10 spin–orbit single point with a search for a lower electronic state in our DFT code, 3 runs (108 atoms): 16 to 30 s each on one H100."]}